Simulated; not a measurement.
{"material": "amorphous As₂₁Ge₁₅Te₆₄", "nominal_atomic_percent": {"As": 21.0, "Ge": 15.0, "Te": 64.0}, "how_its_cells_were_made": "A learned potential (a NEP) cooled 6 melts of about 100 atoms (starting temperature 1200 K) at 0.7 K/ps, under 0.3 GPa, and another, PET-MAD, annealed them. VASP, in r²SCAN+rVV10 without spin, then relaxed each glass's atoms and volume at 0 K. The melts were cooled under a load, which was chosen to bring six trial glasses near their measured densities. So fast a quench leaves more disorder than a real glass has, and the composition may really crystallise or unmix.", "cell": "Number 3 of 6. One cell's values scatter about the glass's.", "atoms_in_the_cell": {"As": 20, "Ge": 15, "Te": 62}, "structure": {"method": "A learned potential's quench, last relaxed in r²SCAN+rVV10 by our DFT code.", "cubic_cell_side_angstrom": 14.801, "positions_angstrom": {"As": [[6.68, 9.99, 2.12], [6.36, 12.04, 6.45], [10.71, 6.57, 2.11], [5.12, 7.34, 14.51], [10.89, 13.81, 9.14], [13.05, 12.58, 9.28], [2.88, 4.66, 9.07], [1.85, 1.21, 6.6], [4.2, 3.98, 7.06], [12.56, 3.06, 3.25], [4.98, 12.75, 9.7], [1.39, 14.16, 8.2], [3.6, 2.5, 10.11], [2.99, 12.23, 8.25], [14.74, 1.84, 3.53], [6.72, 3.64, 12.34], [3.91, 12.29, 5.95], [14.2, 13.05, 7.13], [7.98, 12.06, 2.3], [3.99, 1.58, 7.77]], "Ge": [[13.97, 14.57, 2.39], [12.37, 6.79, 12.77], [0.59, 4.24, 14.58], [8.51, 1.98, 12.24], [3.94, 5.22, 0.34], [10.76, 11.24, 12.07], [11.09, 14.67, 5.04], [4.74, 9.65, 11.53], [9.87, 6.71, 6.06], [3.42, 12.29, 13.28], [7.67, 13.01, 4.53], [5.62, 8.24, 5.46], [0.6, 10.55, 0.35], [8.14, 14.1, 14.26], [3.36, 2.86, 3.49]], "Te": [[1.68, 2.19, 1.61], [12.95, 1.82, 13.96], [5.8, 11.17, 13.39], [7.5, 6.35, 0.19], [11.52, 4.83, 7.03], [1.9, 7.66, 8.93], [3.61, 0.48, 4.66], [13.57, 9.03, 6.67], [5.6, 10.19, 9.11], [7.52, 14.43, 11.76], [0.4, 12.61, 3.7], [14.31, 3.04, 11.55], [8.43, 5.69, 11.96], [12.84, 5.0, 1.36], [10.34, 2.41, 10.41], [6.04, 13.68, 1.02], [2.21, 10.45, 11.79], [8.76, 8.36, 7.78], [13.46, 4.78, 5.03], [0.49, 3.66, 8.67], [3.3, 14.66, 12.16], [9.34, 11.78, 9.83], [2.43, 12.43, 0.89], [14.08, 14.57, 10.84], [11.2, 8.03, 4.25], [6.15, 3.16, 9.83], [1.84, 8.32, 14.26], [8.48, 9.08, 0.27], [3.3, 9.58, 3.08], [4.58, 7.08, 3.35], [14.04, 10.39, 2.6], [2.27, 4.37, 5.33], [1.71, 6.2, 1.47], [6.25, 6.8, 7.53], [9.14, 4.74, 9.35], [11.4, 14.5, 11.69], [14.27, 6.36, 8.03], [9.96, 12.47, 5.8], [14.67, 14.52, 14.64], [0.23, 9.96, 8.87], [9.61, 4.42, 3.14], [4.66, 1.08, 14.26], [9.4, 1.77, 5.64], [11.4, 14.32, 2.45], [9.78, 12.03, 14.51], [11.71, 7.94, 10.53], [7.81, 5.46, 5.02], [12.38, 8.74, 14.63], [9.24, 1.65, 14.73], [11.24, 10.14, 8.11], [6.63, 14.01, 8.12], [3.28, 9.7, 5.89], [9.45, 8.87, 11.86], [4.88, 7.1, 11.87], [14.79, 5.8, 12.31], [7.67, 9.56, 4.51], [13.14, 0.59, 6.44], [13.47, 10.87, 13.27], [7.64, 0.76, 3.77], [2.93, 3.9, 13.19], [10.82, 4.92, 13.87], [5.41, 3.77, 2.08]]}}, "density": {"method": "The volume that VASP's r²SCAN+rVV10 gave after the learned potential's quench.", "known_error": "It was about 4% under the measured density in 32 chalcogenide glasses and films.", "g_per_cm3": 5.38}, "thermal_conductivity": {"method": "Calculated by the harmonic theory of Allen and Feldman, in r²SCAN+rVV10 without spin, by our plane-wave PAW DFT code. That relaxed the cell's atoms again at its volume, to 0.003 eV/Å, and found its force constants by perturbation theory, at 300 eV and Γ. They were interpolated to 4×4×4 wavevectors, with the long-ranged forces of the Born charges. A mode's diffusivity sums its couplings to the others by the heat flux, and we gave that sum's delta function a Gaussian's standard deviation of 0.31 meV, which is four spacings of the lower half of the modes. The modes have Bose–Einstein statistics, and the structure is frozen at every temperature. Anharmonicity, the long free paths of sound waves, any electrons' heat and a film's interfaces are left out.", "known_error": "It usually reads low, and it failed its check on changes. For about 35 chalcogenide glasses and films at room temperature, it gave a median of about 0.75 of the measured value, and 0.6 to 1.15 for eight in ten. Most bulk selenides read about 0.7, as did Ge₂Sb₂Te₅, the best-measured film, while one laboratory's films and two Te-rich glasses mostly read high. It followed the changes among bulk Ge–Ga–Se glasses, but among like tellurides it did worse than assuming none. Other temperatures are unchecked, and many such glasses soften or crystallise below 600 K.", "at_300_k_w_per_m_k": 0.136, "along_x_y_and_z_at_300_k_w_per_m_k": [0.139, 0.143, 0.126], "by_temperature_w_per_m_k": {"100 K": 0.128, "150 K": 0.133, "200 K": 0.135, "250 K": 0.135, "300 K": 0.136, "400 K": 0.137, "500 K": 0.137, "600 K": 0.137}}, "dielectric_response": {"method": "Perturbation theory in r²SCAN+rVV10 by our DFT code, on one shifted k-point, with the ions' part from the harmonic modes at Γ. One soft mode can dominate that part in a cell.", "known_error": "These weren't checked against measurements, and defect levels in a quenched cell's gap can inflate them. In 99 chalcogenide cells the electronic constant was a median 6% above that of a method in VASP, and the static one 9%. In this cell, the program warned that the k-points may be too few for this response.", "electronic_dielectric_constant": 19.8, "static_dielectric_constant": 33.9, "mean_born_charges_e": {"As": 0.45, "Ge": 2.27, "Te": -0.7}}, "run_times": ["r²SCAN+rVV10 relaxation, perturbation theory with a field and Allen–Feldman sums in our DFT code (97 atoms): 1,224 s on 16 vCPUs (AMD EPYC)."]}